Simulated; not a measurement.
{"formula": "Pb2(SO4)F2", "space_group": "C2/c", "property": "large polarons", "method": {"name": "r²SCAN, by Fröhlich's model and Feynman's solution of it, from the band masses, the Born charges and the vibrations at Γ", "program": "dft", "known_error": "In our tests on six simple semiconductors and halides, the electrons' coupling lay within 20% of the value that follows from measurements in five (listed by Devreese, arXiv:cond-mat/0004497) and was half of it in CuCl (whose measured phonon we took from memory), and holes, edges of d or f bands and compounds of Pb, Bi or Po weren't tested."}, "notes": ["Spin–orbit coupling is left out. Where an edge is made of the levels of Pb, other than s levels, it can change that carrier's mass severalfold, and the other values change with the mass.", "Masses are in electron masses, at the polar phonons' energy from each band edge, and α is the Fröhlich coupling. The model leaves out short-range forces, which can trap a carrier whatever its α.", "Here k is in the reciprocal vectors of the cell that is given.", "The remaining notes are on the crystal's structure and ground state.", "The gap in r²SCAN is typically 20 to 30% too narrow, by our tests.", "With spin–orbit coupling a gap in r²SCAN is usually too narrow, so it needn't be nearer the real one than the gap without."], "structure": {"cell": {"a": 14.317, "b": 4.434, "c": 8.643, "beta": 107.91}, "sites": [["Pb", "8f", 0.155, -0.0118, 0.0765], ["S", "4e", 0, 0.5463, 0.25], ["O", "8f", -0.0054, 0.2562, 0.6077], ["O", "8f", 0.0899, 0.3609, 0.2874], ["F", "8f", 0.2471, 0.4677, 0.1209]], "relaxed_in": "r²SCAN", "starting_structure": "a measured one from the Crystallography Open Database"}, "values": {"electron_frohlich_coupling": 4.54, "electron_polaron_binding_meV": 185, "electron_polaron_mass_m_e": 3.0, "hole_frohlich_coupling": 6.59, "hole_polaron_binding_meV": null, "hole_polaron_mass_m_e": null, "mean_longitudinal_polar_phonon_meV": 38}, "ground_state": {"method": "r²SCAN", "program": "dft", "energy_above_hull_meV_per_atom": 0, "magnetic_order": "none"}, "notes_on_the_results": {"notes": ["ε∞ is 3.52 and ε₀ is 28.8, and 1/ε∞ − 1/ε₀, as a mean over directions, is 0.248. The longitudinal polar modes that screen most lie between 18 and 136 meV. One mean stands for them only roughly.", "Electrons, at a point near k = (0.36, 0.36, 0.31): the conductivity mass is 0.93, and α uses ⟨√m⟩² = 0.84. Summed over the polar modes, α is 4.54, and with a mean phonon of 38 meV the length √(ħ/2mω) is 10.9 Å. The polaron is bound by 185 meV, and its mass is 3.0.", "Holes, at the zone-boundary point k = (0.5, 0.5, 0): the conductivity mass is 1.2, and α uses ⟨√m⟩² = 1.8. Summed over the polar modes, α is 6.59, and with a mean phonon of 38 meV the length √(ħ/2mω) is 7.4 Å. The polaron is bound by 287 meV, and its mass is 59. With the band's anisotropy, the coupling adds to the polaron's mass, to first order, as α = 9.68 would in a round band. By direction and band, the masses run from about 0.61 to 110 or more, so one mass stands for them only roughly. The polaron's binding and mass count as no value, since so strongly coupled a carrier may well trap itself and hop, which a large polaron's model doesn't describe.", "Each band within 0.12 eV of an edge is calculated out to 0.4 Å⁻¹ from it, and interpolated smoothly between the calculated directions. The conductivity mass is from the carriers' mean squared speed in those bands, by Boltzmann's weights. Their kT is set to two fifths of the phonons' energy, so that a parabolic band's current would be carried at that energy.", "For the coupling and the range of masses, a band is taken as a parabola in each direction, which understates α and the polaron's mass where it flattens further out. Where it doesn't reach the phonons' energy, the parabola is fitted where it comes nearest to that, and is rough. In the coupling, a split-off band counts by its Boltzmann factor at 300 K, or is left out if it's over 0.04 eV away and flat in some direction. A polaron's mass is the conductivity mass times the factor that Feynman's whole solution gives for the ellipsoid that best fits its band."]}, "run_times": {"this_property": ["r²SCAN DFPT Γ-point phonons, permittivity and Born charges with their ground state (18 atoms, 36 k-points, further k-points of its own for the field's response): 27 s on 16 vCPUs (AMD EPYC).", "r²SCAN single point with band energies, 2 runs (18 atoms, 36 k-points): 13 s (bands at 189 k-points) and 19 s (bands at 393 k-points) on 16 vCPUs (AMD EPYC).", "r²SCAN single point with band energies (18 atoms, 36 k-points, bands at 1 k-point): 11 s on 4 vCPUs (AMD EPYC).", "Together these used 16 vCPU-minutes."]}}